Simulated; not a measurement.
{"formula": "EuSe", "space_group": "Fm-3m", "property": "the elastic constants, and the bulk, shear and Young's moduli", "method": {"name": "small strains, starting from the crystal as relaxed in PBEsol", "program": "our DFT code", "run_in": "PBEsol", "as_run": ["Our DFT code strained the relaxed crystal, in PBEsol."], "in_general": "The cell is strained slightly along each independent direction, its atoms are relaxed, and the elastic constants are read from the stresses, in the ground state's own method and magnetic order. The moduli are Hill's means for a dense polycrystal at 0 K. They say how a perfect crystal gives at first, and nothing of when it yields or breaks. Our DFT code, VASP or ABINIT gives the forces and stresses, and our own scripts fit the constants to them. Outside our DFT code they also relax the atoms, and they correct VASP's stress for its cutoff.", "caveats": ["The ground state's runs didn't search the filling of the open d or f shell, so a state of lower energy, perhaps with a gap, may have been missed."]}, "notes": ["Our DFT code strained the relaxed crystal, in PBEsol."], "structure": {"cell": {"a": 5.974}, "sites": [["Eu", "4a", 0, 0, 0], ["Se", "4b", 0.5, 0.5, 0.5]], "relaxed_in": "PBEsol", "starting_structure": "a measured one from the Crystallography Open Database"}, "values": {"bulk_modulus_in_GPa": 51, "shear_modulus_in_GPa": 36, "Young's_modulus_in_GPa": 88}, "notes_on_the_results": {"notes": ["Elastic constants in GPa (atoms relaxed under strains of about 2%): C₁₁ = 139, C₁₂ = 6.9, C₄₄ = 23.6.", "A polycrystal, by Hill's mean: bulk modulus 50.8 GPa, shear modulus 36.1 GPa, Young's modulus 87.5 GPa, Poisson's ratio 0.21."]}, "run_times": {"this_calculation": ["Our DFT code, PBEsol relaxation in a fixed cell for the elastic constants, 2 runs (2 atoms, 19×19×19 k-mesh, spin-polarised, 1 step): 14 to 18 s each on 16 vCPUs.", "Our DFT code, PBEsol relaxation in a fixed cell for the elastic constants (2 atoms, 19×19×19 k-mesh, spin-polarised, 1 step): 15 s on 4 vCPUs (Intel Xeon).", "Together these used 9.5 vCPU-minutes."]}}